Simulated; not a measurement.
{"formula": "FeGaO3", "space_group": "Pna2_1", "property": "infrared spectrum", "method": {"name": "r²SCAN+U (U = 2.5 eV on Fe), from the harmonic vibrations at Γ and the Born charges, with those charges from Berry phases, and with the electronic permittivity in HSE06", "program": "dft", "known_error": "In our tests of r²SCAN on 200 measured infrared and Raman lines of 41 crystals, half of the frequencies were within 1.6% and nine in ten within 7%, soft ones worst, but no intensity was compared with a measurement; none of those tests was on a magnet."}, "notes": ["In our tests HSE06's electronic permittivity was 5% below the measured one in MnO, and 7 to 25% below PBEsol+U's in four oxides.", "By symmetry, the optical modes are 30A2, seen in Raman spectra alone; and 29A1 + 29B1 + 29B2, seen in both Raman and infrared spectra.", "Only a few kinds of bond are examined in naming a mode's motion, so it may also stretch others.", "The lines are at their harmonic, transverse frequencies. Stability away from Γ wasn't calculated. Intensities are areas, averaged over directions and for a mole of the formula as it's written. A relative one has the largest as 100, and is null where symmetry forbids the line. Brackets give the direction of the field that is absorbed. Only the main shares of the kinetic energy are given.", "The remaining notes are on the crystal's structure and ground state.", "In our tests on oxides, the gap in r²SCAN with a U missed measured ones by 0.5 eV on average, and was about as often too wide as too narrow.", "r²SCAN+U can choose the wrong magnetic order, or give one to a crystal that really has none."], "values": {"infrared_active_lines": 87, "strongest_line_cm-1": 429, "its_intensity_km_per_mol": 573, "total_intensity_km_per_mol": 4221, "highest_polar_longitudinal_frequency_cm-1": 759, "lines": [{"frequency_cm-1": 90, "symmetry": "A1 (∥ c)", "relative_intensity": 0, "raman_active": true, "kinetic_energy": "Ga 46%, Fe 31%, O 23%"}, {"frequency_cm-1": 99, "symmetry": "A2", "relative_intensity": null, "raman_active": true, "kinetic_energy": "Ga 54%, O 24%, Fe 22%"}, {"frequency_cm-1": 115, "symmetry": "B2 (∥ b)", "relative_intensity": 2, "raman_active": true, "kinetic_energy": "Fe 49%, Ga 38%"}, {"frequency_cm-1": 121, "symmetry": "A1 (∥ c)", "relative_intensity": 0, "raman_active": true, "kinetic_energy": "Fe 55%, Ga 28%, O 18%"}, {"frequency_cm-1": 124, "symmetry": "B1 (∥ a)", "relative_intensity": 4, "raman_active": true, "kinetic_energy": "Ga 56%, O 24%, Fe 20%"}, {"frequency_cm-1": 126, "symmetry": "A2", "relative_intensity": null, "raman_active": true, "kinetic_energy": "Fe 47%, O 34%, Ga 19%"}, {"frequency_cm-1": 128, "symmetry": "B1 (∥ a)", "relative_intensity": 6, "raman_active": true, "kinetic_energy": "Fe 47%, Ga 32%, O 21%"}, {"frequency_cm-1": 131, "symmetry": "A1 (∥ c)", "relative_intensity": 3, "raman_active": true, "kinetic_energy": "Ga 58%, Fe 22%, O 21%"}, {"frequency_cm-1": 133, "symmetry": "A2", "relative_intensity": null, "raman_active": true, "kinetic_energy": "Fe 57%, Ga 28%, O 15%"}, {"frequency_cm-1": 150, "symmetry": "A1 (∥ c)", "relative_intensity": 0, "raman_active": true, "kinetic_energy": "Fe 46%, Ga 41%"}, {"frequency_cm-1": 151, "symmetry": "B2 (∥ b)", "relative_intensity": 2, "raman_active": true, "kinetic_energy": "Ga 66%, Fe 19%"}, {"frequency_cm-1": 151, "symmetry": "B1 (∥ a)", "relative_intensity": 0, "raman_active": true, "kinetic_energy": "Ga 66%, Fe 23%"}, {"frequency_cm-1": 155, "symmetry": "A1 (∥ c)", "relative_intensity": 0, "raman_active": true, "kinetic_energy": "Ga 53%, Fe 38%"}, {"frequency_cm-1": 157, "symmetry": "B2 (∥ b)", "relative_intensity": 0, "raman_active": true, "kinetic_energy": "Fe 49%, Ga 35%, O 16%"}, {"frequency_cm-1": 159, "symmetry": "A2", "relative_intensity": null, "raman_active": true, "kinetic_energy": "Fe 61%, Ga 20%, O 19%"}, {"frequency_cm-1": 169, "symmetry": "A2", "relative_intensity": null, "raman_active": true, "kinetic_energy": "Ga 71%, Fe 16%"}, {"frequency_cm-1": 173, "symmetry": "B1 (∥ a)", "relative_intensity": 0, "raman_active": true, "kinetic_energy": "Ga 51%, Fe 37%"}, {"frequency_cm-1": 175, "symmetry": "B2 (∥ b)", "relative_intensity": 0, "raman_active": true, "kinetic_energy": "Fe 55%, Ga 36%"}, {"frequency_cm-1": 177, "symmetry": "A1 (∥ c)", "relative_intensity": 1, "raman_active": true, "kinetic_energy": "Fe 45%, Ga 43%"}, {"frequency_cm-1": 180, "symmetry": "A2", "relative_intensity": null, "raman_active": true, "kinetic_energy": "Ga 63%, O 20%, Fe 16%"}, {"frequency_cm-1": 181, "symmetry": "B2 (∥ b)", "relative_intensity": 6, "raman_active": true, "kinetic_energy": "Ga 56%, Fe 28%, O 16%"}, {"frequency_cm-1": 201, "symmetry": "B1 (∥ a)", "relative_intensity": 0, "raman_active": true, "kinetic_energy": "Fe 48%, Ga 35%, O 17%"}, {"frequency_cm-1": 201, "symmetry": "A2", "relative_intensity": null, "raman_active": true, "kinetic_energy": "Fe 51%, Ga 31%, O 18%"}, {"frequency_cm-1": 211, "symmetry": "B2 (∥ b)", "relative_intensity": 1, "raman_active": true, "kinetic_energy": "Fe 46%, O 36%, Ga 18%"}, {"frequency_cm-1": 212, "symmetry": "A1 (∥ c)", "relative_intensity": 37, "raman_active": true, "kinetic_energy": "O 67%, Ga 21%"}, {"frequency_cm-1": 219, "symmetry": "A2", "relative_intensity": null, "raman_active": true, "kinetic_energy": "O 57%, Fe 35%"}, {"frequency_cm-1": 223, "symmetry": "B1 (∥ a)", "relative_intensity": 4, "raman_active": true, "kinetic_energy": "O 62%, Fe 28%"}, {"frequency_cm-1": 229, "symmetry": "B1 (∥ a)", "relative_intensity": 0, "raman_active": true, "kinetic_energy": "Fe 58%, Ga 24%, O 18%"}, {"frequency_cm-1": 230, "symmetry": "A2", "relative_intensity": null, "raman_active": true, "kinetic_energy": "Ga 57%, O 23%, Fe 20%"}, {"frequency_cm-1": 233, "symmetry": "B1 (∥ a)", "relative_intensity": 1, "raman_active": true, "kinetic_energy": "O 44%, Ga 28%, Fe 28%"}, {"frequency_cm-1": 237, "symmetry": "A1 (∥ c)", "relative_intensity": 1, "raman_active": true, "kinetic_energy": "Ga 48%, O 35%, Fe 17%"}, {"frequency_cm-1": 240, "symmetry": "B2 (∥ b)", "relative_intensity": 19, "raman_active": true, "kinetic_energy": "O 84%"}, {"frequency_cm-1": 242, "symmetry": "A1 (∥ c)", "relative_intensity": 0, "raman_active": true, "kinetic_energy": "O 82%"}, {"frequency_cm-1": 243, "symmetry": "B2 (∥ b)", "relative_intensity": 2, "raman_active": true, "kinetic_energy": "Fe 50%, O 34%, Ga 16%"}, {"frequency_cm-1": 252, "symmetry": "B1 (∥ a)", "relative_intensity": 4, "raman_active": true, "kinetic_energy": "Ga 71%, O 22%"}, {"frequency_cm-1": 255, "symmetry": "B2 (∥ b)", "relative_intensity": 14, "raman_active": true, "kinetic_energy": "Ga 46%, O 27%, Fe 27%"}, {"frequency_cm-1": 260, "symmetry": "A2", "relative_intensity": null, "raman_active": true, "kinetic_energy": "O 62%, Ga 22%, Fe 16%"}, {"frequency_cm-1": 261, "symmetry": "B1 (∥ a)", "relative_intensity": 12, "raman_active": true, "kinetic_energy": "Fe 43%, O 37%, Ga 20%"}, {"frequency_cm-1": 264, "symmetry": "A1 (∥ c)", "relative_intensity": 4, "raman_active": true, "kinetic_energy": "Fe 48%, O 42%"}, {"frequency_cm-1": 267, "symmetry": "A2", "relative_intensity": null, "raman_active": true, "kinetic_energy": "Ga 54%, O 32%"}, {"frequency_cm-1": 272, "symmetry": "B1 (∥ a)", "relative_intensity": 4, "raman_active": true, "kinetic_energy": "Ga 45%, Fe 39%, O 16%"}, {"frequency_cm-1": 279, "symmetry": "B2 (∥ b)", "relative_intensity": 1, "raman_active": true, "kinetic_energy": "O 46%, Ga 41%"}, {"frequency_cm-1": 283, "symmetry": "A1 (∥ c)", "relative_intensity": 0, "raman_active": true, "kinetic_energy": "Ga 52%, O 37%"}, {"frequency_cm-1": 285, "symmetry": "A2", "relative_intensity": null, "raman_active": true, "kinetic_energy": "Fe 63%, O 25%"}, {"frequency_cm-1": 290, "symmetry": "B1 (∥ a)", "relative_intensity": 38, "raman_active": true, "kinetic_energy": "O 72%, Ga 23%"}, {"frequency_cm-1": 292, "symmetry": "B2 (∥ b)", "relative_intensity": 7, "raman_active": true, "kinetic_energy": "O 46%, Ga 40%"}, {"frequency_cm-1": 299, "symmetry": "B2 (∥ b)", "relative_intensity": 3, "raman_active": true, "kinetic_energy": "O 51%, Fe 33%, Ga 17%"}, {"frequency_cm-1": 300, "symmetry": "B1 (∥ a)", "relative_intensity": 1, "raman_active": true, "kinetic_energy": "Fe 58%, O 22%, Ga 21%"}, {"frequency_cm-1": 301, "symmetry": "A2", "relative_intensity": null, "raman_active": true, "kinetic_energy": "O 61%, Ga 22%, Fe 17%"}, {"frequency_cm-1": 304, "symmetry": "A1 (∥ c)", "relative_intensity": 0, "raman_active": true, "kinetic_energy": "O 43%, Fe 32%, Ga 25%"}, {"frequency_cm-1": 314, "symmetry": "A2", "relative_intensity": null, "raman_active": true, "kinetic_energy": "Fe 38%, Ga 36%, O 26%"}, {"frequency_cm-1": 321, "symmetry": "A1 (∥ c)", "relative_intensity": 3, "raman_active": true, "kinetic_energy": "Fe 51%, Ga 34%, O 16%"}, {"frequency_cm-1": 325, "symmetry": "B1 (∥ a)", "relative_intensity": 5, "raman_active": true, "kinetic_energy": "O 71%, Fe 25%"}, {"frequency_cm-1": 328, "symmetry": "B2 (∥ b)", "relative_intensity": 8, "raman_active": true, "kinetic_energy": "Fe 44%, Ga 30%, O 27%"}, {"frequency_cm-1": 332, "symmetry": "A2", "relative_intensity": null, "raman_active": true, "kinetic_energy": "O 64%, Fe 22%"}, {"frequency_cm-1": 341, "symmetry": "B2 (∥ b)", "relative_intensity": 35, "raman_active": true, "kinetic_energy": "Fe 39%, O 37%, Ga 25%"}, {"frequency_cm-1": 346, "symmetry": "B2 (∥ b)", "relative_intensity": 2, "raman_active": true, "kinetic_energy": "Fe 52%, O 30%, Ga 19%"}, {"frequency_cm-1": 350, "symmetry": "B1 (∥ a)", "relative_intensity": 19, "raman_active": true, "kinetic_energy": "O 66%, Fe 25%"}, {"frequency_cm-1": 352, "symmetry": "A1 (∥ c)", "relative_intensity": 2, "raman_active": true, "kinetic_energy": "O 64%, Ga 22%"}, {"frequency_cm-1": 359, "symmetry": "A1 (∥ c)", "relative_intensity": 9, "raman_active": true, "kinetic_energy": "Fe 67%, O 30%"}, {"frequency_cm-1": 364, "symmetry": "A1 (∥ c)", "relative_intensity": 30, "raman_active": true, "kinetic_energy": "O 80%", "motion": "stretches Ga–O"}, {"frequency_cm-1": 367, "symmetry": "B1 (∥ a)", "relative_intensity": 3, "raman_active": true, "kinetic_energy": "O 93%", "motion": "stretches Ga–O"}, {"frequency_cm-1": 374, "symmetry": "A2", "relative_intensity": null, "raman_active": true, "kinetic_energy": "Fe 40%, O 35%, Ga 24%"}, {"frequency_cm-1": 375, "symmetry": "A1 (∥ c)", "relative_intensity": 10, "raman_active": true, "kinetic_energy": "O 87%"}, {"frequency_cm-1": 381, "symmetry": "B1 (∥ a)", "relative_intensity": 9, "raman_active": true, "kinetic_energy": "O 88%"}, {"frequency_cm-1": 389, "symmetry": "A2", "relative_intensity": null, "raman_active": true, "kinetic_energy": "O 80%, Fe 16%"}, {"frequency_cm-1": 393, "symmetry": "B2 (∥ b)", "relative_intensity": 3, "raman_active": true, "kinetic_energy": "O 85%"}, {"frequency_cm-1": 395, "symmetry": "B1 (∥ a)", "relative_intensity": 0, "raman_active": true, "kinetic_energy": "O 83%", "motion": "stretches Ga–O"}, {"frequency_cm-1": 401, "symmetry": "B2 (∥ b)", "relative_intensity": 17, "raman_active": true, "kinetic_energy": "O 86%"}, {"frequency_cm-1": 401, "symmetry": "A1 (∥ c)", "relative_intensity": 7, "raman_active": true, "kinetic_energy": "O 88%", "motion": "stretches Ga–O and Fe–O"}, {"frequency_cm-1": 412, "symmetry": "B2 (∥ b)", "relative_intensity": 25, "raman_active": true, "kinetic_energy": "O 86%", "motion": "stretches Ga–O and Fe–O"}, {"frequency_cm-1": 416, "symmetry": "A2", "relative_intensity": null, "raman_active": true, "kinetic_energy": "O 83%"}, {"frequency_cm-1": 429, "symmetry": "B1 (∥ a)", "relative_intensity": 100, "raman_active": true, "kinetic_energy": "O 87%", "motion": "stretches Fe–O"}, {"frequency_cm-1": 432, "symmetry": "A2", "relative_intensity": null, "raman_active": true, "kinetic_energy": "O 89%", "motion": "stretches Ga–O and Fe–O"}, {"frequency_cm-1": 432, "symmetry": "A1 (∥ c)", "relative_intensity": 25, "raman_active": true, "kinetic_energy": "O 86%", "motion": "stretches Fe–O"}, {"frequency_cm-1": 445, "symmetry": "B2 (∥ b)", "relative_intensity": 39, "raman_active": true, "kinetic_energy": "O 92%", "motion": "stretches Fe–O"}, {"frequency_cm-1": 446, "symmetry": "A2", "relative_intensity": null, "raman_active": true, "kinetic_energy": "O 88%", "motion": "stretches Fe–O"}, {"frequency_cm-1": 447, "symmetry": "B1 (∥ a)", "relative_intensity": 5, "raman_active": true, "kinetic_energy": "O 91%", "motion": "stretches Fe–O"}, {"frequency_cm-1": 450, "symmetry": "A1 (∥ c)", "relative_intensity": 17, "raman_active": true, "kinetic_energy": "O 92%", "motion": "stretches Ga–O"}, {"frequency_cm-1": 466, "symmetry": "A1 (∥ c)", "relative_intensity": 18, "raman_active": true, "kinetic_energy": "O 90%", "motion": "stretches Fe–O"}, {"frequency_cm-1": 470, "symmetry": "A2", "relative_intensity": null, "raman_active": true, "kinetic_energy": "O 93%", "motion": "stretches Fe–O and Ga–O"}, {"frequency_cm-1": 473, "symmetry": "B2 (∥ b)", "relative_intensity": 0, "raman_active": true, "kinetic_energy": "O 95%", "motion": "stretches Fe–O and Ga–O"}, {"frequency_cm-1": 484, "symmetry": "A1 (∥ c)", "relative_intensity": 26, "raman_active": true, "kinetic_energy": "O 91%", "motion": "stretches Ga–O and Fe–O"}, {"frequency_cm-1": 503, "symmetry": "B1 (∥ a)", "relative_intensity": 2, "raman_active": true, "kinetic_energy": "O 89%", "motion": "stretches Ga–O"}, {"frequency_cm-1": 517, "symmetry": "B2 (∥ b)", "relative_intensity": 10, "raman_active": true, "kinetic_energy": "O 92%", "motion": "stretches Ga–O and Fe–O"}, {"frequency_cm-1": 521, "symmetry": "B1 (∥ a)", "relative_intensity": 0, "raman_active": true, "kinetic_energy": "O 91%", "motion": "stretches Fe–O"}, {"frequency_cm-1": 524, "symmetry": "A2", "relative_intensity": null, "raman_active": true, "kinetic_energy": "O 89%", "motion": "stretches Ga–O and Fe–O"}, {"frequency_cm-1": 530, "symmetry": "B2 (∥ b)", "relative_intensity": 1, "raman_active": true, "kinetic_energy": "O 92%", "motion": "stretches Fe–O and Ga–O"}, {"frequency_cm-1": 533, "symmetry": "A2", "relative_intensity": null, "raman_active": true, "kinetic_energy": "O 96%", "motion": "stretches Fe–O and Ga–O"}, {"frequency_cm-1": 546, "symmetry": "A1 (∥ c)", "relative_intensity": 7, "raman_active": true, "kinetic_energy": "O 93%", "motion": "stretches Fe–O"}, {"frequency_cm-1": 564, "symmetry": "B1 (∥ a)", "relative_intensity": 10, "raman_active": true, "kinetic_energy": "O 93%", "motion": "stretches Fe–O"}, {"frequency_cm-1": 576, "symmetry": "A2", "relative_intensity": null, "raman_active": true, "kinetic_energy": "O 94%", "motion": "stretches Fe–O and Ga–O"}, {"frequency_cm-1": 588, "symmetry": "B2 (∥ b)", "relative_intensity": 0, "raman_active": true, "kinetic_energy": "O 91%", "motion": "stretches Ga–O and Fe–O"}, {"frequency_cm-1": 590, "symmetry": "A1 (∥ c)", "relative_intensity": 8, "raman_active": true, "kinetic_energy": "O 91%", "motion": "stretches Fe–O"}, {"frequency_cm-1": 594, "symmetry": "B2 (∥ b)", "relative_intensity": 3, "raman_active": true, "kinetic_energy": "O 95%", "motion": "stretches Fe–O and Ga–O"}, {"frequency_cm-1": 604, "symmetry": "A2", "relative_intensity": null, "raman_active": true, "kinetic_energy": "O 92%", "motion": "stretches Fe–O"}, {"frequency_cm-1": 611, "symmetry": "A2", "relative_intensity": null, "raman_active": true, "kinetic_energy": "O 90%", "motion": "stretches Ga–O"}, {"frequency_cm-1": 614, "symmetry": "B1 (∥ a)", "relative_intensity": 8, "raman_active": true, "kinetic_energy": "O 92%", "motion": "stretches Fe–O and Ga–O"}, {"frequency_cm-1": 618, "symmetry": "A1 (∥ c)", "relative_intensity": 0, "raman_active": true, "kinetic_energy": "O 90%", "motion": "stretches Ga–O"}, {"frequency_cm-1": 634, "symmetry": "B2 (∥ b)", "relative_intensity": 0, "raman_active": true, "kinetic_energy": "O 95%", "motion": "stretches Fe–O"}, {"frequency_cm-1": 636, "symmetry": "B1 (∥ a)", "relative_intensity": 12, "raman_active": true, "kinetic_energy": "O 87%", "motion": "stretches Ga–O and Fe–O"}, {"frequency_cm-1": 637, "symmetry": "A1 (∥ c)", "relative_intensity": 6, "raman_active": true, "kinetic_energy": "O 94%", "motion": "stretches Fe–O and Ga–O"}, {"frequency_cm-1": 641, "symmetry": "B2 (∥ b)", "relative_intensity": 8, "raman_active": true, "kinetic_energy": "O 94%", "motion": "stretches Ga–O"}, {"frequency_cm-1": 647, "symmetry": "A2", "relative_intensity": null, "raman_active": true, "kinetic_energy": "O 97%", "motion": "stretches Fe–O"}, {"frequency_cm-1": 663, "symmetry": "B1 (∥ a)", "relative_intensity": 12, "raman_active": true, "kinetic_energy": "O 90%", "motion": "stretches Ga–O"}, {"frequency_cm-1": 663, "symmetry": "A1 (∥ c)", "relative_intensity": 0, "raman_active": true, "kinetic_energy": "O 90%", "motion": "stretches Ga–O"}, {"frequency_cm-1": 673, "symmetry": "B2 (∥ b)", "relative_intensity": 2, "raman_active": true, "kinetic_energy": "O 95%", "motion": "stretches Ga–O and Fe–O"}, {"frequency_cm-1": 679, "symmetry": "B1 (∥ a)", "relative_intensity": 0, "raman_active": true, "kinetic_energy": "O 92%", "motion": "stretches Ga–O and Fe–O"}, {"frequency_cm-1": 688, "symmetry": "A2", "relative_intensity": null, "raman_active": true, "kinetic_energy": "O 90%", "motion": "stretches Fe–O"}, {"frequency_cm-1": 689, "symmetry": "A2", "relative_intensity": null, "raman_active": true, "kinetic_energy": "O 93%", "motion": "stretches Ga–O"}, {"frequency_cm-1": 690, "symmetry": "A1 (∥ c)", "relative_intensity": 18, "raman_active": true, "kinetic_energy": "O 95%", "motion": "stretches Fe–O"}, {"frequency_cm-1": 693, "symmetry": "B2 (∥ b)", "relative_intensity": 23, "raman_active": true, "kinetic_energy": "O 92%", "motion": "stretches Ga–O and Fe–O"}, {"frequency_cm-1": 703, "symmetry": "B1 (∥ a)", "relative_intensity": 2, "raman_active": true, "kinetic_energy": "O 92%", "motion": "stretches Ga–O"}, {"frequency_cm-1": 724, "symmetry": "A1 (∥ c)", "relative_intensity": 2, "raman_active": true, "kinetic_energy": "O 96%", "motion": "stretches Ga–O"}, {"frequency_cm-1": 730, "symmetry": "B2 (∥ b)", "relative_intensity": 1, "raman_active": true, "kinetic_energy": "O 95%", "motion": "stretches Ga–O"}, {"frequency_cm-1": 732, "symmetry": "A2", "relative_intensity": null, "raman_active": true, "kinetic_energy": "O 96%", "motion": "stretches Ga–O"}, {"frequency_cm-1": 749, "symmetry": "B1 (∥ a)", "relative_intensity": 0, "raman_active": true, "kinetic_energy": "O 87%", "motion": "stretches Fe–O and Ga–O"}]}, "structure": {"cell": {"a": 5.088, "b": 8.731, "c": 9.418}, "sites": [["Fe", "4a", 0.1717, 0.0318, 0], ["Fe", "4a", 0.1859, 0.3476, 0.2134], ["Ga", "4a", 0.1733, 0.3472, 0.7957], ["Ga", "4a", 0.1835, 0.6612, 0.9887], ["O", "4a", 0.0124, 0.1693, 0.8563], ["O", "4a", 0.0143, 0.4885, 0.3647], ["O", "4a", 0.0184, 0.8219, 0.872], ["O", "4a", 0.1544, 0.3376, 0.5986], ["O", "4a", 0.159, 0.6685, 0.6239], ["O", "4a", 0.1591, 0.0004, 0.5948]], "relaxed_in": "r²SCAN+U (U = 2.5 eV on Fe)", "starting_structure": "a calculated one from the Materials Project"}, "ground_state": {"method": "r²SCAN+U", "program": "dft", "energy_above_hull_meV_per_atom": 10, "magnetic_order": "ferrimagnetic"}, "notes_on_the_results": {"notes": ["The Born charges, as means over directions and each element's atoms, are 3.66 for Fe, 3.21 for Ga and −2.29 for O. A line's dipole needn't follow from the mean Born charges, since their principal values run from −3.24 to −1.11 for O.", "The remaining notes are on the crystal's structure and ground state.", "Its opposed Fe moments are equal, as in an antiferromagnet, and it counts as ferrimagnetic only because no symmetry relates their sites."]}, "run_times": {"this_property": ["r²SCAN+U finite-difference Γ-point phonons with their ground state (40 atoms, 54 k-points, spin-polarised): 48 min on 16 vCPUs (Intel Xeon).", "r²SCAN+U single point with Berry-phase polarisation, 61 runs (40 atoms, 72 k-points, spin-polarised): 43 s to 2.5 min each on 16 vCPUs, summing to 96 min.", "HSE06 single point (40 atoms, 12 k-points, spin-polarised): 97 s on 16 vCPUs (Intel Xeon).", "HSE06 DFPT permittivity and Born charges with their ground state (40 atoms, 12 k-points, further k-points of its own for the field's response, spin-polarised): 17 min on 32 vCPUs (Intel Xeon).", "Together these used 48 vCPU-hours."]}}